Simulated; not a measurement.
{"formula": "Ba2Ag6ZnSn", "space_group": "R-3m", "property": "electric field gradients and quadrupole couplings", "method": {"name": "r²SCAN", "program": "dft", "known_error": "In our tests on 74 crystals, 83 quadrupole couplings of various elements lay typically 10% from the measured ones, and within 25% four times in five, though small ones can be far off."}, "notes": ["The gradients are for atoms at rest. Vzz is the tensor's principal value of largest size. A coupling is the size of eQVzz/h, for the isotope's tabulated quadrupole moment Q (Stone, IAEA, INDC(NDS)-0833, 2021).", "Spin–orbit coupling is left out, which can move the gradients at and beside Sn. In our tests it moved some heavy elements' by next to nothing, and Bi's in Bi₂Se₃ by over half."], "caution": "Some of these results are doubtful; see the notes after them.", "values": {"sites": {"Ba": {"Vzz_1e21_V_per_m2": -4.18, "asymmetry": 0.0, "isotope": "137Ba", "quadrupole_coupling_size_MHz": 23.8, "highest_NQR_line_MHz": 11.9}, "Ag": {"Vzz_1e21_V_per_m2": -8.82, "asymmetry": 0.42}, "Zn": {"Vzz_1e21_V_per_m2": 6.9, "asymmetry": 0.0, "Vzz_axis": "along c", "isotope": "67Zn", "quadrupole_coupling_size_MHz": 20.4, "highest_NQR_line_MHz": 6.11}, "Sn": {"Vzz_1e21_V_per_m2": 1.62, "asymmetry": 0.0}}}, "structure": {"cell": {"a": 6.94, "c": 18.685}, "sites": [["Ba", "6c", 0, 0, 0.2121], ["Ag", "18h", 0.1369, 0.8631, 0.6207], ["Zn", "3a", 0, 0, 0], ["Sn", "3b", 0, 0, 0.5]], "relaxed_in": "r²SCAN", "starting_structure": "a calculated one from the Alexandria database"}, "ground_state": {"method": "r²SCAN", "program": "dft", "energy_above_hull_meV_per_atom": 81, "magnetic_order": "none"}, "notes_on_the_results": {"notes": ["At Ba, Ag and Sn, a coarser mesh of k-points may change the gradient by up to a quarter, or by 0.04 × 10²¹ V/m² where it is small."]}, "run_times": {"this_property": ["r²SCAN single point with electric field gradients, 2 runs (10 atoms): 18 s (9×9×9 k-mesh) and 35 s (12×12×12 k-mesh) on 16 vCPUs (Intel Xeon)."]}}